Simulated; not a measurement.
{"formula": "Rb6CrF12", "space_group": "P-1", "property": "orbital make-up of the electronic states", "method": {"name": "r²SCAN, with Löwdin's projections of the states", "program": "our DFT code", "known_error": "In our tests on 61 crystals, our DFT code and VASP agreed within 0.05 eV on a centre and 1 point on a share nine times in ten, but another choice of orbitals often changes a share by 10 to 60% of itself, and typically moves a centre by 0.1 eV, or by 0.3 for an early metal's d and 0.7 for a metal's p."}, "notes": ["Our DFT code projects the states on free atoms' orbitals, made orthogonal by Löwdin's method, and our own script averages over energy, so counts and shares are approximate.", "A shell's centre is the mean energy of the middle 80% of its filled states, over all its element's atoms, and its marks are the means around their 10% and 90% points. Its count includes its share of the bonds, so a formally empty shell has one too.", "What a shell has below the lowest energy that is counted, as in the 2s bands of N, O and F, is left out, so its count can be short.", "Energies are from the valence-band top, and states are counted down to −12 eV, or −17 for Rb 4p. A shell may have gaps between its marks, so its centre is a mean and needn't be a level. Weight in a distant band can pull a mark far out, and the centre too.", "The shares of the highest filled and the lowest empty state are means over any states that are degenerate with them. Those within 0.3 eV can differ, since a flatter band nearby can outweigh that state.", "The rest of the states lies in shells that aren't named, such as most elements' outer s, or in no orbital, as between the atoms. Most metals' empty p shells aren't projected on, so their neighbours' counts and shares take in part of that weight.", "These states are calculated without spin–orbit coupling, which would split Rb 4p.", "The remaining notes are on the crystal's structure and ground state.", "r²SCAN can choose the wrong magnetic order, or give one to a crystal that really has none."], "caution": "The crystal's structure or ground state is in some doubt; see the notes after the results.", "structure": {"cell": {"a": 7.305, "b": 7.458, "c": 7.618, "alpha": 93.12, "beta": 107.08, "gamma": 98.99}, "sites": [["Rb", "2i", 0.1685, 0.6363, 0.2608], ["Rb", "2i", 0.2297, 0.1981, 0.521], ["Rb", "2i", 0.4629, 0.7355, 0.8825], ["Cr", "1a", 0, 0, 0], ["F", "2i", 0.0252, 0.0632, 0.773], ["F", "2i", 0.0916, 0.5897, 0.5979], ["F", "2i", 0.1082, 0.2332, 0.1014], ["F", "2i", 0.2391, 0.939, 0.0582], ["F", "2i", 0.4301, 0.8988, 0.5464], ["F", "2i", 0.4963, 0.5968, 0.2084]], "relaxed_in": "r²SCAN", "starting_structure": "a calculated one from the Alexandria database"}, "values": {"filled_shells": {"Rb 4p": {"electrons_per_atom": 6.0, "centre_eV": -7.89, "lower_mark_eV": -8.1, "upper_mark_eV": -7.6}, "Cr 3d": {"electrons_per_atom": 3.7, "centre_eV": -3.22, "lower_mark_eV": -5.2, "upper_mark_eV": 0.0}, "F 2p": {"electrons_per_atom": 5.6, "centre_eV": -2.43, "lower_mark_eV": -4.6, "upper_mark_eV": -0.3}}, "shares_within_0.3_eV_of_the_valence_band_top_percent": {"F 2p": 86, "Cr 3d": 10, "the rest": 4}, "shares_within_0.3_eV_of_the_conduction_band_bottom_percent": {"F 2p": 61, "Cr 3d": 35, "the rest": 4}, "shares_of_the_highest_filled_state_percent": {"Cr 3d": 56, "F 2p": 40, "the rest": 5}, "shares_of_the_lowest_empty_state_percent": {"Cr 3d": 54, "F 2p": 40, "the rest": 6}}, "ground_state": {"method": "r²SCAN", "program": "our DFT code", "energy_above_hull_meV_per_atom": 42, "magnetic_order": "ferrimagnetic", "kind_of_order_is_decided_in_this_method": false}, "notes_on_the_results": {"notes": ["The highest energy at which Rb 4p holds most of the states is −7.59 eV, and the next band begins 2.20 eV above that.", "The remaining notes are on the crystal's structure and ground state.", "The crystal's relaxation began in space group R-3 with 19 atoms in the primitive cell, and didn't keep that symmetry.", "The magnetic order is undecided, since the lowest states are too close to rank with confidence.", "Without a U, the gap in r²SCAN of a compound with moments on an open d shell can be several times too narrow."]}, "run_times": {"this_property": ["Our DFT code, r²SCAN single point with density of states (19 atoms, 80 k-points, 8×8×8 k-mesh for the density of states, spin-polarised): 3.0 min on 16 vCPUs (Intel Xeon)."]}}